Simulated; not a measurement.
{"conductor": "TiSi2 (C54)", "space_group": "Fddd", "boundary": "(101) twin boundary", "disorientation_deg": 59, "guest": "S in place of Ti", "series": ["The resistance that guests add to the (101) twin boundary of TiSi2 (C54)", "The resistance that S adds to conductors' grain boundaries"], "method": "Landauer transmission at zero bias between two semi-infinite perfect crystals, from plane-wave PAW DFT in our DFT code, in r²SCAN, PBEsol and LAK (the meta-GGA of Lebeda, Aschebrock and Kümmel), all on one structure. The junction's potential comes from a slab of 138 atoms, with about 15 Å or more of each crystal, k-points that span 38 Å or more, a Gaussian smearing of 0.1 eV and no search for lower electronic states. Each crystal's potential comes from a bulk run of its own. The plane waves fade out smoothly around 360 eV in r²SCAN, 330 eV in PBEsol and 570 eV in LAK. The conductance per area, G, is averaged over the electrons' energies at 300 K, with the atoms at rest, and is summed over 911 inequivalent k-points in r²SCAN, which the program refined. With G₁ and G₂ the perfect crystals' ballistic conductances, the specific resistance is 1/G − (1/G₁ + 1/G₂)/2, a formula that takes the arriving electrons' directions to be randomised. 1 fΩ m² is 10⁻¹⁵ Ω m². Those sizes and methods are of the cell with 2.49 guests per nm². The clean boundary has the same cutoffs, in its own repeat.", "structure_found_by": "The clean boundary is flat, ordered and at 0 K. 928 trials on interatomic potentials, ranked by the learned potential PET-MAD, proposed its forms, at the crystal's own composition. r²SCAN relaxed the best in a periodic bicrystal, whose boundaries are about 14 Å apart, and this is the lowest that ended soundly, or the simplest that ties with it. It was then set between two perfect crystals at r²SCAN's lattice, which were held at the offset of that bicrystal's grains, and r²SCAN relaxed the 19 Å between them again, in a slab with about 7 Å or more of each. At 1.24 guests per nm², a learned potential proposed the guest's sites, r²SCAN relaxed 5 of them, and the lowest sound one was taken. Each denser cell starts from that site in a smaller repeat, with no new search, so it needn't be the lowest form at its coverage, and whether it would form wasn't calculated. Every cell was relaxed as a bicrystal with guests at one of its two boundaries, whose grains could part and slide, and then between perfect crystals as the clean one was. The guests are an ordered array, and not a random one. The dilute guest had no moment over 0.1 μB, so no cell has spin.", "tests": "On 15 ordered grain boundaries in 11 conductors, 25 Å of each crystal in the slab changed the resistance by at most 0.5%. Relaxing a region about 10 Å thicker around each of those boundaries changed its resistance by at most 2%. As a second code, SIESTA with TBtrans repeated 200 of our smaller ordered boundaries in PBEsol, on the same structures and by the same formula. Of those, 95 had a guest, and 183 were drawn at random. It gave no result on 2 more. Our DFT code's whole resistance differed from SIESTA's by a median 1.3%, and by at most 20%. In seven null tests, in which the guest was the host's own atom in a shaken supercell, the resistance came within 1.5% of the clean boundary's, and our margin for a real change is twice that. Without the refined run, what the guests add in the main method moved by a median 0.2% of the clean boundary's resistance, and by at most 3%, in 51 cells of 19 cases. A null test at copper's coherent twin was then 3.6% off, so without that run the margin is 7% at a boundary that reflects under a tenth.", "lab_check": "We found no usable measurement of what a known amount of an impurity adds to a boundary's resistance. On elemental metals' clean boundaries this method missed its lab check, as in earlier studies, since real polycrystals resisted up to several times as much.", "the_dilute_site": {"about": "In r²SCAN, PBEsol and RPBE, on r²SCAN's structures, scaled to each method's lattice, at a fixed length and at 0 K. A negative energy favours the boundary over the guest's lowest such site in the bulk. In 20 tests, twice the area moved such an energy by about 0.04 eV on average (3 to 6% of the mean size), and by 0.2 eV at most. The lab check above isn't of these energies.", "sort": "in place of Ti", "distance_from_the_boundary's_plane_A": 2.49}, "by_coverage": [{"guests_per_nm2": 1.24, "guests'_spacing_along_their_rows_and_between_those_A": [9.6, 8.4], "doubts": ["Some of these results are doubtful; see the notes after them."], "results": {"r²SCAN": {"specific_resistance_fOhm_m2": 1.48, "conductance_per_fOhm_m2": 0.33, "perfect_crystal's_ballistic_conductance_per_fOhm_m2": 0.644, "percent_of_channels_reflected": 48.7, "program's_estimate_of_the_k_sum's_error_in_the_conductance_percent": 0.8}, "PBEsol": {"specific_resistance_fOhm_m2": 1.46, "conductance_per_fOhm_m2": 0.332, "perfect_crystal's_ballistic_conductance_per_fOhm_m2": 0.643, "percent_of_channels_reflected": 48.4, "program's_estimate_of_the_k_sum's_error_in_the_conductance_percent": 0.8}, "LAK": {"specific_resistance_fOhm_m2": 1.46, "conductance_per_fOhm_m2": 0.3331, "perfect_crystal's_ballistic_conductance_per_fOhm_m2": 0.647, "percent_of_channels_reflected": 48.5, "program's_estimate_of_the_k_sum's_error_in_the_conductance_percent": 0.9}}, "clean_boundary's_specific_resistance_fOhm_m2": {"r²SCAN": 0.982, "PBEsol": 0.97, "LAK": 0.965}, "added_resistance_fOhm_m2": {"r²SCAN": 0.494, "PBEsol": 0.487, "LAK": 0.492}, "added_as_percent_of_the_clean": {"r²SCAN": 50, "PBEsol": 50, "LAK": 51}, "agreement": "All 3 methods with a value have it raise the resistance, by 50% to 51%.", "in_r²SCAN": {"guest's_neighbours_within_1.25_times_its_shortest_bonds_A": {"Si": [2.15, 2.17], "Ti": [2.61, 2.64]}, "widening_over_the_clean_boundary_A": 0.06, "grains'_slide_from_the_start_A": 0.02, "largest_change_in_a_distance_under_3.5_A_from_the_start_A": 0.01, "guest's_Bader_charge_e": -1.47}, "notes_on_the_results": {"doubts": ["In r²SCAN and PBEsol and LAK this cell or the clean one lacks the second, refined self-consistent run, so their difference is less sure."]}}, {"guests_per_nm2": 2.49, "guests'_spacing_along_their_rows_and_between_those_A": [4.9, 8.2], "doubts": ["Some of these results are doubtful; see the notes after them."], "results": {"r²SCAN": {"specific_resistance_fOhm_m2": 1.44, "conductance_per_fOhm_m2": 0.3342, "perfect_crystal's_ballistic_conductance_per_fOhm_m2": 0.644, "percent_of_channels_reflected": 48.1, "program's_estimate_of_the_k_sum's_error_in_the_conductance_percent": 0.7}, "PBEsol": {"specific_resistance_fOhm_m2": 1.42, "conductance_per_fOhm_m2": 0.336, "perfect_crystal's_ballistic_conductance_per_fOhm_m2": 0.643, "percent_of_channels_reflected": 47.8, "program's_estimate_of_the_k_sum's_error_in_the_conductance_percent": 0.6}, "LAK": {"specific_resistance_fOhm_m2": 1.44, "conductance_per_fOhm_m2": 0.3352, "perfect_crystal's_ballistic_conductance_per_fOhm_m2": 0.647, "percent_of_channels_reflected": 48.2, "program's_estimate_of_the_k_sum's_error_in_the_conductance_percent": 0.7}}, "clean_boundary's_specific_resistance_fOhm_m2": {"r²SCAN": 0.982, "PBEsol": 0.97, "LAK": 0.965}, "added_resistance_fOhm_m2": {"r²SCAN": 0.457, "PBEsol": 0.452, "LAK": 0.473}, "added_as_percent_of_the_clean": {"r²SCAN": 46, "PBEsol": 47, "LAK": 49}, "agreement": "All 3 methods with a value have it raise the resistance, by 46% to 49%.", "in_r²SCAN": {"guest's_neighbours_within_1.25_times_its_shortest_bonds_A": {"Si": [2.23, 2.29, 2.64, 2.74], "Ti": [2.57, 2.63]}, "widening_over_the_clean_boundary_A": 0.13, "grains'_slide_from_the_start_A": 0.1, "largest_change_in_a_distance_under_3.5_A_from_the_start_A": 0.89, "guest's_Bader_charge_e": -1.37}, "notes_on_the_results": {"doubts": ["From its start at the searched site the grains slid by 0.1 Å, and neighbours' distances changed by up to 0.9 Å. So the boundary has changed its form, and the added resistance includes that.", "In r²SCAN and PBEsol and LAK this cell or the clean one lacks the second, refined self-consistent run, so their difference is less sure."]}}], "the_boundary": {"about": "In r²SCAN, for the clean boundary in the periodic bicrystal. A bond joins unlike atoms within 3.47 Å. An atom is disturbed if its neighbours lie, as a root mean square, over a tenth of the shortest bond from their places in either grain.", "lattice_constants_A": [4.779, 8.228, 8.521], "energy_J_m2": 0.306, "excess_volume_A3_per_A2": -0.12, "repeat's_area_A2": 40.2, "the_boundary's_plane_is": "a mirror", "disturbed_atoms_per_nm2": 14.9, "net_bonds_missing_per_nm2": 0.0, "shortest_distances_A": {"bicrystal": {"Si–Si": 2.5, "Si–Ti": 2.52, "Ti–Ti": 3.14}, "bulk": {"Si–Si": 2.52, "Si–Ti": 2.55, "Ti–Ti": 3.19}}}, "structure_at_2.49_guests_per_nm2": {"guest's_place_among_the_atoms_between_counted_from_0": 18, "repeat_in_the_plane_A": [[8.228, 0.0, 0.0], [0.0, 4.885, 0.0]], "lower_crystal": {"fills_the_heights_below_A": 5.139, "vectors_A": [[0.0, 4.885, 0.0], [-8.228, 0.0, 0.0], [4.114, -1.1688, 2.0841]], "atoms_A": [["Ti", 5.151, 3.099, 8.265], ["Ti", 3.094, 1.825, 6.181], ["Si", -0.3, 0.552, 4.097], ["Si", 2.374, 0.552, 4.097], ["Si", 0.317, 1.825, 6.181], ["Si", 5.871, 1.825, 6.181]]}, "atoms_between_A": [["Ti", 1.036, 4.261, 6.18], ["Ti", 3.097, 1.827, 6.185], ["Si", 0.323, 1.817, 6.154], ["Si", 5.868, 1.833, 6.185], ["Si", 3.817, 4.271, 6.165], ["Si", 6.485, 4.279, 6.169], ["Si", 1.769, 0.676, 8.238], ["Si", 7.918, 3.07, 8.242], ["Si", 2.372, 3.115, 8.261], ["Ti", 7.209, 0.632, 8.256], ["Si", 4.414, 0.673, 8.261], ["Ti", 5.152, 3.124, 8.294], ["Si", 0.404, 4.354, 10.198], ["Si", 6.377, 1.941, 10.212], ["Ti", 1.046, 1.902, 10.35], ["Si", 5.819, 4.438, 10.348], ["Ti", 3.065, 4.391, 10.359], ["Si", 3.819, 1.944, 10.379], ["S", 7.402, 1.976, 12.19], ["Si", 7.671, 4.594, 12.397], ["Si", 2.365, 0.764, 12.443], ["Si", 1.839, 3.233, 12.443], ["Ti", 5.151, 0.766, 12.497], ["Si", 4.315, 3.22, 12.536], ["Si", 6.49, 4.599, 14.514], ["Ti", 2.957, 2.028, 14.544], ["Ti", 0.989, 4.469, 14.557], ["Si", 3.673, 4.48, 14.586], ["Si", 5.647, 2.187, 14.602], ["Si", 0.33, 2.015, 14.68], ["Ti", 7.078, 3.19, 16.538], ["Ti", 5.044, 0.732, 16.616], ["Si", 4.307, 3.179, 16.631], ["Si", 2.255, 0.766, 16.647], ["Si", 7.828, 0.734, 16.652], ["Si", 1.663, 3.198, 16.652], ["Si", 6.382, 1.929, 18.685], ["Si", 5.773, 4.369, 18.703], ["Ti", 2.998, 4.355, 18.71], ["Si", 0.223, 4.35, 18.721], ["Ti", 0.947, 1.909, 18.721], ["Si", 3.724, 1.907, 18.728], ["Ti", 7.111, 0.64, 20.773], ["Ti", 5.057, 3.081, 20.777], ["Si", 7.829, 3.079, 20.797], ["Si", 4.336, 0.638, 20.796], ["Si", 2.274, 3.078, 20.793], ["Si", 1.664, 0.636, 20.798], ["Ti", 3.001, 1.803, 22.873], ["Ti", 0.937, 4.243, 22.874], ["Si", 3.713, 4.245, 22.877], ["Si", 6.394, 4.255, 22.867], ["Si", 0.225, 1.801, 22.873], ["Si", 5.772, 1.81, 22.867]], "upper_crystal": {"fills_the_heights_above_A": 23.909, "vectors_A": [[0.0, -4.885, 0.0], [8.228, 0.0, 0.0], [-4.114, 1.1688, 2.0841]], "atoms_A": [["Ti", -1.117, -1.911, 24.951], ["Ti", 0.94, -0.638, 22.867], ["Si", 4.334, 0.636, 20.783], ["Si", 1.66, 0.636, 20.783], ["Si", 3.717, -0.638, 22.867], ["Si", -1.837, -0.638, 22.867]]}}, "run_times": ["r²SCAN relaxation between two leads, in our DFT code (90 atoms): 9 s on one H200.", "r²SCAN relaxation of a bicrystal and its third vector, in our DFT code, 4 runs (84 to 168 atoms): 26 to 169 s each on 32 vCPUs (AMD EPYC, AMD EPYC 9755).", "r²SCAN relaxation between two leads, in our DFT code, 2 runs (90 to 180 atoms): 139 to 174 s each on 32 vCPUs (AMD EPYC 9755, Intel Xeon).", "r²SCAN transmission in our DFT code, 2 runs (138 to 276 atoms): 451 to 3,597 s each on 32 vCPUs (AMD EPYC).", "PBEsol transmission in our DFT code, 2 runs (138 to 276 atoms): 385 to 2,194 s each on 32 vCPUs (AMD EPYC, Intel Xeon).", "LAK transmission in our DFT code (276 atoms): 11,399 s on 32 vCPUs (AMD EPYC).", "LAK transmission in our DFT code, 2 runs (138 atoms): 87 to 138 s each on one H100.", "r²SCAN transmission in our DFT code (138 atoms): 105 s on one H100.", "PBEsol transmission in our DFT code (138 atoms): 96 s on one H100."]}